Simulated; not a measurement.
{"formula": "CaLa2Zn2", "space_group": "P4/mbm", "property": "plasma frequency and Fermi velocity", "method": {"name": "r²SCAN", "program": "The DFT code and BoltzTraP2 26.3.1", "known_error": "In our tests on 28 metals, its plasma frequencies missed the measured ones by 13% in the median and were mostly too high, most of all in the magnets Fe and FeSn, at 1.7 and 2.6 times the measured."}, "notes": ["BoltzTraP2 interpolated the bands from 195 irreducible k-points. The sums over the Fermi surface are at 300 K, without spin–orbit coupling. The plasma frequency is Drude's, unscreened. All electrons are taken to have one mean free path λ, which isn't calculated. Correlations that make electrons heavier are left out.", "These are the figures of the magnetic order that is given, and can change much with that order."], "caution": "The crystal's structure or ground state is in some doubt; see the notes after the results.", "values": {"plasma_frequency_eV": 2.58, "rms_fermi_velocity_1e5_m_per_s": 2.96, "resistivity_times_mean_free_path_1e-16_ohm_m2": 25.0, "lowest_plasma_frequency_eV": 2.23, "highest_plasma_frequency_eV": 3.17, "resistivity_times_mean_free_path_along_best_axis_1e-16_ohm_m2": 17.1, "resistivity_times_mean_free_path_along_worst_axis_1e-16_ohm_m2": 32.5, "spin_polarisation_of_current_percent": -12}, "structure": {"cell": {"a": 8.729, "c": 3.855}, "sites": [["Ca", "2a", 0, 0, 0], ["La", "4h", 0.1629, 0.6629, 0.5], ["Zn", "4g", 0.3707, 0.8707, 0]], "relaxed_in": "r²SCAN", "starting_structure": "a calculated one from the Alexandria database"}, "ground_state": {"method": "r²SCAN", "program": "dft", "energy_above_hull_meV_per_atom": 46, "magnetic_order": "ferromagnetic", "kind_of_order_is_decided_in_this_method": false}, "notes_on_the_results": {"notes": ["The plasma frequency is 2.23 eV in the ab plane and 3.17 along c, with a root mean square of 2.58.", "The resistivity times λ is 32.5 × 10⁻¹⁶ Ω m² in the ab plane and 17.1 along c, with a harmonic mean of 25.0.", "The mean plasma frequency is 1.71 eV for the majority spin and 1.93 eV for the minority spin, which add in squares. In these sums the two spins have 0.60 and 0.25 states per eV and atom, with root-mean-square velocities of 2.35 and 4.05 × 10⁵ m/s. With one relaxation time, the current's spin polarisation is 12%, in favour of the minority spin.", "The remaining notes are on the crystal's structure and ground state.", "The magnetic order is undecided, since the lowest states are too close to rank with confidence. DFT often gives a metal weak moments that the real one lacks, so this one's may not be real."]}, "run_times": {"this_property": ["r²SCAN single point with band energies, 5 runs (10 atoms, 288 k-points, spin-polarised): from 27 s (bands at 40 k-points) to 49 s (bands at 320 k-points) on 16 vCPUs (AMD EPYC), summing to 3.0 min.", "BoltzTraP2, band interpolation and Boltzmann transport, 3 runs (10 atoms, 18 bands): from 4 s (40 irreducible k-points) to 5 s (195 irreducible k-points) on 4 vCPUs (AMD EPYC), summing to 14 s.", "Together these used 49 vCPU-minutes."]}}